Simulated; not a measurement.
{"formula": "LiGe2N3", "space_group": "Cmc2_1", "property": "second-order optical susceptibility", "method": {"name": "r²SCAN perturbation theory to third order, for the electrons at low frequency with the ions held", "program": "The DFT code, with our own scripts for the figures over directions", "known_error": "In our tests on 17 crystals with gaps over 1.5 eV in r²SCAN, a main entry was typically 15% from the one measured with infrared light and at worst 3 times it, in NaNO₂, and small entries were far rougher."}, "notes": ["The response has local fields but no excitons, and keeps r²SCAN's own gap, which is about 3.5 eV on its k-mesh, though a mesh can miss the band edges.", "d is half of χ⁽²⁾, in Voigt's notation with x, y and z along a, b and c. Symmetry, and Kleinman's at low frequency, gives the entries that aren't listed, and all change sign in the inverted crystal.", "A powder's d is Kurtz and Perry's root mean square over orientations, which ignores phase matching. The largest d is a size, without its sign.", "Miller's ratio is the powder's d over the cube of the mean linear susceptibility.", "The remaining notes are on the crystal's structure and ground state.", "The gap in r²SCAN is typically 20 to 30% too narrow, by our tests."], "structure": {"cell": {"a": 9.542, "b": 5.514, "c": 5.046}, "sites": [["Li", "4a", 0, 0.158, 0], ["Ge", "8b", 0.1635, 0.3332, 0.4952], ["N", "4a", 0, 0.2016, 0.5971], ["N", "8b", 0.1874, 0.3518, 0.1269]], "relaxed_in": "r²SCAN", "starting_structure": "a calculated one from the Materials Project"}, "values": {"powder_d_pm_per_V": 3.39, "largest_d_with_pump_and_harmonic_polarised_alike_pm_per_V": 4.69, "light_polarised_for_that_d": "at θ = 60° from z and φ = 0° from x", "d_pm_per_V": {"d31": 4.67, "d33": -4.47, "d32": 1.75}, "refractive_indices_for_light_polarised": {"along a": 2.219, "along b": 2.156, "along c": 2.206}, "miller_ratio_pm_per_V": 0.061}, "ground_state": {"method": "r²SCAN", "program": "dft", "energy_above_hull_meV_per_atom": 0, "magnetic_order": "none"}, "run_times": {"this_property": ["r²SCAN DFPT Raman tensors and χ⁽²⁾ with their ground state (12 atoms, 3×3×3 k-mesh, 5×5×5 k-mesh for the density and further k-points of its own for the field's response): 64 s on 16 vCPUs (AMD EPYC)."]}}